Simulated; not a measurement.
{"formula": "ZnZr(SO4)3", "space_group": "R3c", "property": "effective masses", "method": {"name": "r²SCAN without spin–orbit coupling or phonons, as the bare bands' conductivity masses, averaged over each edge's carriers at 300 K", "program": "The DFT code and BoltzTraP2 26.3.1"}, "notes": ["A carrier's mass is the harmonic mean over directions.", "The distance to the next band is the least at one k-point, among the states within 0.1 eV of the edge.", "Coordinates of k are in the reciprocal axes of the conventional cell.", "The remaining notes are on the crystal's structure and ground state.", "The gap in r²SCAN is typically 20 to 30% too narrow, by our tests."], "caution": "Some of these results are doubtful; see the notes after them.", "values": {"electron_mass_mₑ": 4.5, "electron_masses_by_direction_mₑ": {"in the ab plane": 4.6, "along c": 4.1}, "electron_density_of_states_mass_mₑ": 8.6, "effective_density_of_conduction_states_at_300_K_per_cm3": 6.3e+20, "conduction_bottom_at": "zone-boundary point k = (0, 0.5, 1)", "distance_to_the_next_conduction_band_eV": 0.0, "hole_mass_mₑ": 7.1, "hole_masses_by_direction_mₑ": {"in the ab plane": 8.7, "along c": 5.1}, "hole_density_of_states_mass_mₑ": 11, "effective_density_of_valence_states_at_300_K_per_cm3": 9.4e+20, "valence_top_at": "Γ", "distance_to_the_next_valence_band_eV": 0.0}, "structure": {"cell": {"a": 8.74, "c": 22.583}, "sites": [["Zn", "6a", 0, 0, 0.0005], ["Zr", "6a", 0, 0, 0.2105], ["S", "18b", 0.0121, 0.2945, 0.1021], ["O", "18b", 0.0285, 0.2083, 0.7615], ["O", "18b", 0.0384, 0.2132, 0.0501], ["O", "18b", 0.1534, 0.4644, 0.8222], ["O", "18b", 0.1598, 0.4693, 0.112]], "relaxed_in": "r²SCAN", "starting_structure": "a calculated one from the Materials Project"}, "ground_state": {"method": "r²SCAN", "program": "dft", "energy_above_hull_meV_per_atom": 0, "magnetic_order": "none"}, "notes_on_the_results": {"notes": ["The conduction band comes within 0.02 eV of its bottom at Γ too.", "Two bands meet at the valence top."], "on_the_method": {"known_error": "We have no test on bands as narrow as its electrons' and holes', whose masses depend strongly on the functional, and whose real carriers often hop as small polarons."}}, "run_times": {"this_property": ["r²SCAN single point with band energies, 5 runs (34 atoms, 25 k-points): from 16 s (bands at 19 k-points) to 2.5 min (bands at 320 k-points) on 16 vCPUs (AMD EPYC), summing to 7.6 min.", "BoltzTraP2, band interpolation and Boltzmann transport (34 atoms, 14 bands, 276 irreducible k-points): 6 s on 4 vCPUs (AMD EPYC).", "Together these used 2.0 vCPU-hours."]}}